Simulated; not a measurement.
{"formula": "AcBiOS2", "space_group": "P4/nmm", "property": "refractive index and optical absorption", "method": {"name": "r²SCAN by independent particles, moved to HSE06's gap, without excitons, local fields, phonons or spin–orbit coupling", "program": "dft", "known_error": "In our test on PbTe, whose gap spin–orbit coupling nearly closes, this method falsely made it a solar cell of 28% efficiency."}, "notes": ["Local fields would lower the index and the absorption most for light polarised perpendicular to its layers. In our tests on four layered semiconductors, that index less the one within the layers was 0.2 to 0.6 too high, so a large birefringence may be half the real one, and a small one many times too small or of the wrong sign. If p, d or f levels of Bi form a band edge, spin–orbit coupling mixes them, which can shrink the spread between polarisations.", "The onsets share the error of HSE06's gap. In our tests on 56 compounds of Tl, Pb or Bi, HSE06 without spin–orbit coupling missed the measured gap by 0.5 eV on average, and was usually too wide.", "Coordinates of k are in the reciprocal axes of the conventional cell.", "The remaining notes are on the crystal's structure and ground state.", "The ground state's two gaps alone don't show whether spin–orbit coupling has inverted the bands.", "Without spin–orbit coupling, the gap in r²SCAN of a compound of Pb, Bi or Po can be far wider than the real one, as it is in PbTe and Bi₂Te₃.", "With spin–orbit coupling a gap in r²SCAN is usually too narrow, unless the bands are inverted, so it needn't be nearer the real one than the gap without."], "caution": "Some of these results are doubtful; see the notes after them.", "structure": {"origin_choice": 2, "cell": {"a": 4.12, "c": 14.256}, "sites": [["Bi", "2c", 0.25, 0.25, 0.3721], ["Ac", "2c", 0.25, 0.25, 0.9064], ["O", "2a", 0.75, 0.25, 0], ["S", "2c", 0.25, 0.25, 0.1978], ["S", "2c", 0.25, 0.25, 0.6097]], "relaxed_in": "r²SCAN", "starting_structure": "a calculated one from the Alexandria database"}, "values": {"refractive_index_at_long_wavelengths": 3.25, "electronic_permittivity": 10.5, "refractive_index_at_589_nm": 3.9, "refractive_index_at_589_nm_by_polarisation": {"across c": 4.29, "along c": 3.1}, "birefringence_at_long_wavelengths": 0.79, "birefringence_at_589_nm": 1.188, "abbe_number": null, "onset_of_direct_absorption_at_1_per_μm_eV": 1.33, "onset_above_band_gap_eV": 0.0, "onset_of_direct_absorption_at_10_per_μm_eV": 1.81, "direct_absorption_at_589_nm_per_μm": 32, "efficiency_of_an_ideal_solar_cell_0.5_μm_thick_by_direct_absorption_percent": 33.3}, "ground_state": {"method": "r²SCAN", "program": "dft", "energy_above_hull_meV_per_atom": 0, "magnetic_order": "none"}, "notes_on_the_results": {"notes": ["Spin–orbit coupling takes much of HSE06's gap, so this spectrum, which lacks it, may be far from the real one.", "Every transition is moved up by 0.22 eV, which makes the least direct gap 1.33 eV, as in HSE06. That is also its band gap.", "The transition across r²SCAN's least direct gap, at a point near k = (0.48, 0, 0), is allowed: its Kane energy 2|p|²/m is 1.75 eV, as a mean over polarisations (2.6 across c and 0.00 along c).", "Some polarisation reaches 1 per μm at 1.33 eV, and at 1.86 eV all of them do, a spread of 0.53 eV. By axis, it is first reached at 1.33 eV across c and 1.86 eV along c.", "Up to 8 eV, the mean ε₂, smoothed by 0.1 eV, has peaks of 16 at 2.7 eV and 8.9 at 4.7 eV.", "Light of 589 nm lies above the direct gap, so the index there is the real part of a complex one, which we haven't tested and which can change fast with the wavelength. The mean index doesn't rise from 656 nm to 486, where it is 4.58 and 3.54, so it has no Abbe number.", "Sunlight (AM1.5G) offers 35.3 mA/cm² above the band gap of 1.33 eV, of which a film 500 nm thick on a mirror, with no reflection at its front, absorbs 35.1. With only the radiative loss of a perfect absorber with that gap, a film's efficiency would be 33.3%.", "Spin–orbit coupling, which is left out, narrows the least direct gap by 0.56 eV, and may move the onsets by as much. A solar cell's efficiency could be far from this one."]}, "run_times": {"this_property": ["HSE06 single point with band energies (10 atoms, 98 k-points, bands at 3 k-points): 27 s on 32 vCPUs (AMD EPYC).", "r²SCAN single point with independent-particle optics, 2 runs (10 atoms, 64 k-points): 20 s (1 k-point for the optics, 40 empty bands) and 3.4 min (69 empty bands, k·p interpolation between the k-points) on 4 vCPUs (Intel Xeon).", "Together these used 29 vCPU-minutes."]}}